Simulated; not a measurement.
{"formula": "Ca2Mg2As2O", "space_group": "I4/mmm", "property": "elastic stiffness", "method": {"name": "r²SCAN, from the stresses under strains of about 1% with the atoms relaxed, at 0 K", "program": "dft", "known_error": "In our tests of r²SCAN on semiconductors and insulators without moments, the bulk modulus was typically 6% from the measured one (167 crystals), and the shear modulus 4%, mostly too high (57)."}, "notes": ["The constants are the independent ones, in Voigt's notation, with x along a and y in the plane of a and b.", "The first three moduli are a polycrystal's, as Hill's means of Reuss's and Voigt's bounds, and they give the sound speeds and the Debye temperature. The hydrostatic bulk modulus is a single crystal's, in the limit of zero pressure. The minimum conductivity is Cahill's estimate of what vibrations alone would carry in the same solid fully disordered, at high temperature, and isn't the crystal's.", "An elastically stable crystal can still have unstable vibrations.", "The remaining notes are on the crystal's structure and ground state.", "The gap in r²SCAN is typically 20 to 30% too narrow, by our tests."], "values": {"bulk_modulus_GPa": 71.2, "shear_modulus_GPa": 54.6, "young_modulus_GPa": 130, "poisson_ratio": 0.19, "elastically_stable": true, "elastic_constants_GPa": {"C11": 146, "C12": 47.8, "C13": 29.2, "C33": 139, "C44": 46.4, "C66": 77.9}, "density_g_per_cm3": 3.69, "hydrostatic_bulk_modulus_GPa": 71.0, "bulk_modulus_bounds_GPa": [71.0, 71.4], "shear_modulus_bounds_GPa": [53.5, 55.7], "universal_anisotropy_index": 0.21, "bulk_over_shear_modulus": 1.3, "young_moduli_along_x_y_z_GPa": [127, 127, 130], "linear_compressibilities_along_x_y_z_per_TPa": [4.36, 4.36, 5.38], "longitudinal_sound_speed_km_per_s": 6.25, "transverse_sound_speed_km_per_s": 3.85, "mean_sound_speed_km_per_s": 4.25, "debye_temperature_K": 474, "minimum_lattice_thermal_conductivity_W_per_m_K": 1.1}, "structure": {"cell": {"a": 4.208, "c": 14.993}, "sites": [["Ca", "4e", 0, 0, 0.1655], ["Mg", "4c", 0, 0.5, 0], ["As", "4e", 0, 0, 0.3698], ["O", "2a", 0, 0, 0]], "relaxed_in": "r²SCAN", "starting_structure": "a calculated one, made by putting other elements into a structure from the Materials Project or the Crystallography Open Database and relaxing it with the learned potential PET-OMat"}, "ground_state": {"method": "r²SCAN", "program": "dft", "energy_above_hull_meV_per_atom": 12, "magnetic_order": "none"}, "run_times": {"this_property": ["r²SCAN relaxation in a fixed cell for the elastic constants, 4 runs (7 atoms, 147 k-points): from 8 s (3 steps) to 24 s (4 steps) on 4 vCPUs, summing to 62 s."]}}